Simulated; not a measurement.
{"formula": "SrPt2InSn", "space_group": "P4/nmm", "property": "plasma frequency and Fermi velocity", "method": {"name": "r²SCAN", "program": "The DFT code and BoltzTraP2 26.3.1", "known_error": "In our tests on 28 metals, its plasma frequencies missed the measured ones by 13% in the median and were mostly too high, most of all in the magnets Fe and FeSn, at 1.7 and 2.6 times the measured."}, "notes": ["BoltzTraP2 interpolated the bands from 1470 irreducible k-points. The sums over the Fermi surface are at 300 K, without spin–orbit coupling. The plasma frequency is Drude's, unscreened. All electrons are taken to have one mean free path λ, which isn't calculated. Correlations that make electrons heavier are left out."], "caution": "The crystal's structure or ground state is in some doubt; see the notes after the results.", "values": {"plasma_frequency_eV": 4.85, "rms_fermi_velocity_1e5_m_per_s": 6.3, "resistivity_times_mean_free_path_1e-16_ohm_m2": 13.7, "lowest_plasma_frequency_eV": 4.01, "highest_plasma_frequency_eV": 5.22, "resistivity_times_mean_free_path_along_best_axis_1e-16_ohm_m2": 11.6, "resistivity_times_mean_free_path_along_worst_axis_1e-16_ohm_m2": 21.4}, "structure": {"origin_choice": 2, "cell": {"a": 4.624, "c": 10.872}, "sites": [["Sr", "2c", 0.25, 0.25, 0.2418], ["Pt", "2a", 0.75, 0.25, 0], ["Pt", "2c", 0.25, 0.25, 0.6354], ["In", "2b", 0.75, 0.25, 0.5], ["Sn", "2c", 0.25, 0.25, 0.8773]], "relaxed_in": "r²SCAN", "starting_structure": "a guess, made by putting other elements into a known structure and scaling its cell"}, "ground_state": {"method": "r²SCAN", "program": "dft", "energy_above_hull_meV_per_atom": 14, "magnetic_order": "none"}, "notes_on_the_results": {"notes": ["The plasma frequency is 5.22 eV in the ab plane and 4.01 along c, with a root mean square of 4.85. On their own k-mesh, these sums have 0.53 states per eV and atom at the Fermi level.", "The resistivity times λ is 11.6 × 10⁻¹⁶ Ω m² in the ab plane and 21.4 along c, with a harmonic mean of 13.7.", "The remaining notes are on the crystal's structure and ground state.", "The crystal lies 14 meV per atom above another structure of this formula, one from OQMD in space group P2_1/m."]}, "run_times": {"this_property": ["r²SCAN single point with band energies (10 atoms, 196 k-points, bands at 40 k-points): 28 s on 4 vCPUs (Intel Xeon).", "r²SCAN single point with band energies, 9 runs (10 atoms, 196 k-points): from 10 s (bands at 98 k-points) to 42 s (bands at 594 k-points) on 16 vCPUs (Intel Xeon), summing to 3.7 min.", "BoltzTraP2, band interpolation and Boltzmann transport, 5 runs (10 atoms, 8 bands): from 4 s (40 irreducible k-points) to 17 s (1,470 irreducible k-points) on 4 vCPUs (Intel Xeon), summing to 40 s.", "Together these used 63 vCPU-minutes."]}}